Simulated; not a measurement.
{"formula": "MgMnHfSe4", "space_group": "Imma", "property": "a calculation that gave no result", "of": {"calculation": "magnetocrystalline anisotropy", "settings": {"functional": "r2SCAN", "self-consistent": false}}, "method": {"name": "magnetocrystalline anisotropy, for the crystal as relaxed in r²SCAN", "program": "dft"}, "notes": ["The remaining notes are on the crystal's structure and ground state.", "r²SCAN can choose the wrong magnetic order, or give one to a crystal that really has none."], "caution": "The crystal's structure or ground state is in some doubt; see the notes after the results.", "structure": {"cell": {"a": 7.786, "b": 7.83, "c": 11.307}, "sites": [["Mg", "4e", 0, 0.25, 0.641], ["Mn", "4c", 0.25, 0.25, 0.25], ["Hf", "4a", 0, 0, 0], ["Se", "8h", 0, 0.0191, 0.2349], ["Se", "8i", 0.2378, 0.25, 0.0025]], "relaxed_in": "r²SCAN", "starting_structure": "a calculated one from the Alexandria database"}, "ground_state": {"method": "r²SCAN", "program": "dft", "energy_above_hull_meV_per_atom": 58, "magnetic_order": "antiferromagnetic"}, "notes_on_the_results": {"notes": ["The anisotropy is not settled, since the spins' response to spin–orbit coupling comes out unstable. An unstable response may be the method's fault, or the calculated collinear order may be no minimum.", "The remaining notes are on the crystal's structure and ground state.", "Without a U, the gap in r²SCAN of a compound with moments on an open d shell can be several times too narrow."]}, "run_times": {"this_calculation": ["r²SCAN single point with force-theorem magnetic anisotropy, stopped by an error, 3 runs (28 atoms, 24 k-points, spin-polarised): 2.0 to 3.9 min each on 16 vCPUs (AMD EPYC), summing to 8.2 min."]}}